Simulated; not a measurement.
{"formula": "Ni2MnSbO6", "space_group": "P1", "property": "Mössbauer parameters", "of": {"nucleus": "121Sb"}, "method": {"name": "r²SCAN", "program": "dft", "known_error": "In our tests its isomer shifts missed 16 measured ones by 0.5 mm/s on average, and its quadrupole couplings missed 83 measured ones of various elements, three of them Sb's, by 10% in the median."}, "notes": ["The parameters are for atoms at rest. Velocities are for the γ ray of 37.13 keV. They are calculated without the U, on the structure and in the magnetic order that r²SCAN+U gave. The coupling is eQVzz, for the ground level's tabulated quadrupole moment Q of −543 mb (Stone, IAEA, INDC(NDS)-0833, 2021).", "The hyperfine field rests on the calculated magnetic order, leaves out its orbital and dipolar parts, and isn't given as a value. At Sb in Pd₂MnSb it was 15% too large (Phys. Rev. C 13, OSTI 7362589).", "The isomer shift is against InSb, from the density at the nucleus by a straight line that is fitted to the measured shifts of 16 sites. In our tests that line put InSb itself at +0.47 mm/s, and not at zero. How well it ranks similar crystals hasn't been tested.", "Spin–orbit coupling is left out, which can move the gradients at and beside Sb. In our tests it moved some heavy elements' by next to nothing, and Bi's in Bi₂Se₃ by over half.", "The gradients are those of the magnetic state, whose order, uneven filling of the orbitals or slight distortion can give a site a gradient or an asymmetry that the structure's symmetry forbids.", "The remaining notes are on the crystal's structure and ground state.", "In our tests on oxides, the gap in r²SCAN with a U missed measured ones by 0.5 eV on average, and was about as often too wide as too narrow.", "r²SCAN+U can choose the wrong magnetic order, or give one to a crystal that really has none."], "caution": "The crystal's structure or ground state is in some doubt; see the notes after the results.", "values": {"sites": {"Sb": {"isomer_shift_mm_per_s": 7.03, "quadrupole_coupling_mm_per_s": 4.25, "Vzz_1e21_V_per_m2": -9.68, "asymmetry": 0.11, "Vzz_axis": "towards a neighbouring O", "contact_hyperfine_field_T": null}}}, "structure": {"cell": {"a": 5.043, "b": 5.126, "c": 5.401, "alpha": 62.68, "beta": 89.71, "gamma": 61.68}, "sites": [["Ni", "1a", 0, 0, 0], ["Ni", "1a", 0.4916, 0.0123, 0.4902], ["Mn", "1a", 0.2902, 0.4225, 0.884], ["Sb", "1a", 0.7953, 0.4123, 0.3935], ["O", "1a", 0.0828, 0.2347, 0.1799], ["O", "1a", 0.1891, 0.2351, 0.6849], ["O", "1a", 0.4075, 0.5149, 0.177], ["O", "1a", 0.5758, 0.5197, 0.6834], ["O", "1a", 0.7077, 0.8798, 0.2036], ["O", "1a", 0.8881, 0.9364, 0.6721]], "relaxed_in": "r²SCAN+U (U = 2.4 eV on Ni and 1.7 eV on Mn)", "starting_structure": "a calculated one from the Alexandria database"}, "ground_state": {"method": "r²SCAN+U", "program": "dft", "energy_above_hull_meV_per_atom": 34, "magnetic_order": "ferrimagnetic"}, "notes_on_the_results": {"notes": ["At Sb the calculation gives a contact hyperfine field of +40.6 T, counted as positive along the crystal's net spin moment.", "By Löwdin's projections, Sb's valence shell holds 1.03 s and 1.79 p electrons, of which the p orbital along the axis of Vzz holds 0.60 electrons, and the two across it 0.60 each on average. These counts move charge from anions to cations, so they compare only between sites with like neighbours, and to about 0.03 electron. In our tests an imbalance of under 0.2 electron followed the gradient poorly. In a few test crystals an s electron was worth about −19 mm/s of shift, and a p electron +1.", "The remaining notes are on the crystal's structure and ground state.", "The electrons with a U may settle in several states, and this is the lowest that a search found in this cell."]}, "run_times": {"this_property": ["r²SCAN single point (10 atoms, 100 k-points, spin-polarised): 56 s on 4 vCPUs (AMD EPYC).", "r²SCAN single point, 2 runs (10 atoms, 392 k-points, spin-polarised): 64 to 68 s each on 16 vCPUs (AMD EPYC).", "r²SCAN single point with electric field gradients (10 atoms, 392 k-points, spin-polarised): 50 s on 16 vCPUs (AMD EPYC).", "Together these used 52 vCPU-minutes."]}}